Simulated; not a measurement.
{"formula": "YbPtSi", "space_group": "Pnma", "property": "plasma frequency and Fermi velocity", "method": {"name": "r²SCAN", "program": "The DFT code and BoltzTraP2 26.3.1", "known_error": "In our tests on 28 metals, its plasma frequencies missed the measured ones by 13% in the median and were mostly too high, most of all in the magnets Fe and FeSn, at 1.7 and 2.6 times the measured."}, "notes": ["BoltzTraP2 interpolated the bands from 400 irreducible k-points. The sums over the Fermi surface are at 300 K, without spin–orbit coupling. The plasma frequency is Drude's, unscreened. All electrons are taken to have one mean free path λ, which isn't calculated. Correlations that make electrons heavier are left out.", "The remaining notes are on the crystal's structure and ground state.", "r²SCAN binds trivalent Yb too weakly, by about 0.6 eV for each Yb atom beyond its usual error, and divalent YbCl₂ by 0.4, in our tests against measurement. It also puts Yb's filled 4f levels too high, which narrows the gap of a compound of divalent Yb or closes it."], "caution": "The crystal's structure or ground state is in some doubt; see the notes after the results.", "structure": {"cell": {"a": 6.995, "b": 4.293, "c": 7.28}, "sites": [["Yb", "4c", 0.0047, 0.25, 0.1968], ["Pt", "4c", 0.3035, 0.25, 0.9107], ["Si", "4c", 0.1833, 0.25, 0.5855]], "relaxed_in": "r²SCAN", "starting_structure": "a calculated one from the Materials Project"}, "values": {"plasma_frequency_eV": 3.01, "rms_fermi_velocity_1e5_m_per_s": 2.63, "resistivity_times_mean_free_path_1e-16_ohm_m2": 15.8, "lowest_plasma_frequency_eV": 2.14, "highest_plasma_frequency_eV": 3.77, "resistivity_times_mean_free_path_along_best_axis_1e-16_ohm_m2": 10.2, "resistivity_times_mean_free_path_along_worst_axis_1e-16_ohm_m2": 30.0}, "ground_state": {"method": "r²SCAN", "program": "dft", "energy_above_hull_meV_per_atom": 0, "magnetic_order": "none"}, "notes_on_the_results": {"notes": ["The plasma frequency is 3.77 eV along b, 2.90 along a and 2.14 along c, with a root mean square of 3.01. On their own k-mesh, these sums have 0.91 states per eV and atom at the Fermi level.", "The resistivity times λ is 10.2 × 10⁻¹⁶ Ω m² along b, 16.9 along a and 30.0 along c, with a harmonic mean of 15.8.", "The remaining notes are on the crystal's structure and ground state.", "Spin–orbit coupling takes the ground state's density of states at the Fermi level from 0.94 to 1.89 per eV per atom. So large a change may come from a sharp peak, and is then unreliable."]}, "run_times": {"this_property": ["r²SCAN single point with band energies, 5 runs (12 atoms, 192 k-points): from 17 s (bands at 69 k-points) to 40 s (bands at 400 k-points) on 16 vCPUs (AMD EPYC), summing to 2.3 min.", "BoltzTraP2, band interpolation and Boltzmann transport, 3 runs (12 atoms, 34 bands): from 8 s (69 irreducible k-points) to 13 s (400 irreducible k-points) on 4 vCPUs (Intel Xeon), summing to 32 s.", "Together these used 39 vCPU-minutes."]}}